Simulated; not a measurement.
{"formula": "Rh2CuSi", "space_group": "P4/mmm", "property": "relaxed structure and formation energy", "method": {"name": "r²SCAN", "program": "dft", "known_error": "On alloys and other crystals with few anions or none in our tests, it missed measured formation enthalpies by 0.05 eV per atom and volumes by 1.5% on average. Its competing phases and elements may have used any of our builds. Put on one zero, their energies agreed within 0.13 meV per atom in nine of ten, but about one magnetic run in fifty ended in another state."}, "notes": ["A learned potential took the relaxation's first steps, and DFT finished it. No distortion of lower symmetry was looked for, except any that an order of spins or orbitals brings, so the crystal may be unstable against one.", "The hull is built from a list of measured and predicted phases of these elements, in the same method. Most of those were relaxed by a learned potential and then loosely by DFT, which in a few left the potential's cell as it was.", "In our tests the cohesive energies of 22 transition metals missed by 0.4 eV per atom on average, and a compound carries its elements' errors in proportion.", "The states at the Fermi level are averaged over about 0.1 eV.", "The formation energy is relative to fcc Rh, fcc Cu and diamond Si."], "structure": {"cell": {"a": 2.876, "c": 6.095}, "sites": [["Rh", "2g", 0, 0, 0.2722], ["Cu", "1c", 0.5, 0.5, 0], ["Si", "1d", 0.5, 0.5, 0.5]], "relaxed_in": "r²SCAN", "before_relaxation": {"source": "a calculated one from the Alexandria database", "space_group": "P4/mmm", "cell": {"a": 2.904, "c": 6.204}, "sites": [["Rh", "2g", 0, 0, 0.2741], ["Cu", "1c", 0.5, 0.5, 0], ["Si", "1d", 0.5, 0.5, 0.5]]}}, "values": {"formation_energy_eV_per_atom": -0.531, "energy_above_hull_meV_per_atom": 43, "cohesive_energy_eV_per_atom": 5.39, "band_gap_eV": 0.0, "states_at_fermi_level_per_eV_per_atom": 0.37, "unenhanced_sommerfeld_coefficient_mJ_per_K2_per_mol_of_atoms": 0.88, "density_g_per_cm3": 9.8, "volume_Å3_per_atom": 12.6, "magnetic_order": "none", "dimensions_of_bonding": 3, "is_polar": false, "nearest_neighbours_Å": {"Rh–Si": 2.46, "Rh–Cu": 2.62}, "neighbours": {"Rh": "4 Si at 2.46 Å, 4 Cu at 2.62 Å and 5 Rh (1 at 2.78 and 4 at 2.88 Å)", "Cu": "8 Rh at 2.62 Å and 4 Cu at 2.88 Å", "Si": "8 Rh at 2.46 Å and 4 Si at 2.88 Å"}, "shortest_distances_of_other_pairs_Å": {"Cu–Si": 3.05}, "lowest_mixture_of_other_formulas": [{"formula": "Rh2Si", "space_group": "Pnma", "share_of_atoms": 0.75, "formation_energy_eV_per_atom": -0.748, "structure_is_from": "the Materials Project"}, {"formula": "Cu", "share_of_atoms": 0.25}], "energy_above_that_mixture_meV_per_atom": 30}, "notes_on_the_results": {"notes": ["The crystal lies 43 meV per atom above another structure of this formula, one from the Materials Project in space group Fm-3m. That structure has a formation energy of −0.574 eV per atom and 12.4 Å³ per atom, and is listed with 4 atoms in its primitive cell. On its own mesh of k-points, that structure's gap is zero in r²SCAN.", "No lower state came from starting with parallel spins."]}, "run_times": {"relaxation_and_ground_state": ["The learned potential PET-MAD, first guess at the structure, which DFT may not use (4 atoms): 10 s on 4 vCPUs (AMD EPYC).", "r²SCAN single point, 4 runs (4 atoms): from 5 s (192 k-points, spin-polarised) to 8 s (576 k-points, spin-polarised, light settings) on 4 vCPUs (Intel Xeon), summing to 25 s.", "r²SCAN relaxation (4 atoms, 726 k-points, 5 steps): 11 s on 4 vCPUs (Intel Xeon).", "r²SCAN relaxation (4 atoms, 4,046 k-points, 6 steps): 12 s on 16 vCPUs (Intel Xeon).", "r²SCAN single point with band energies (4 atoms, 968 k-points, bands at 378 k-points): 11 s on 4 vCPUs (Intel Xeon).", "Together these used 7.0 vCPU-minutes."]}}